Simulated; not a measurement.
{"formula": "CoMn4O8", "space_group": "C2/m", "property": "surface energy and work function", "of": {"face": "(0 0 1)", "termination": "half a plane of Mn, with 4 O at 1.46 Å beneath it as cut"}, "method": {"name": "r²SCAN on a slab", "program": "dft", "known_error": "In our r²SCAN tests on four faces of Fe and Ni, work functions were 0.25 to 1.0 eV too low, and Fe's mean surface energy matched measurement; other magnets' are untested."}, "notes": ["The slab was started in the crystal's magnetic order, and no other was tried at the face.", "The surface stress is rough: in our test on one face of a metal, it went from 0.8 to 1.9 N/m with the mesh and the thickness.", "The moments are sizes, for each element's outermost atoms, however deep those lie. Each is within a sphere whose radius is about 0.4 of its atom's shortest bond, so a change in that bond at the face changes the value by that alone.", "The cut leaves half of one plane on each side, and a face that ends in a whole plane can have very different values.", "The cut breaks 10.6 Mn–O (2.07 to 2.22 Å) bonds per nm², for the two new faces together.", "In r²SCAN+U (U = 2.3 eV on Co and 1.7 eV on Mn) the crystal is a metal. Here it's relaxed and cut without the U, which our slabs keep only for closed shells, or for magnets with a clear gap. The slab's d or f electrons may still have settled in other orbitals than the crystal's, which isn't checked directly.", "The slab's atoms weren't shaken in DFT, so any distortion that orders the orbitals at the face may have been missed. In our tests with a U on six faces whose ions have a choice of orbitals, shaking lowered two surface energies, by 12 and 23%.", "The slab is bare and stoichiometric. A learned potential (PET-OMat) chose its cut and starting positions, from which r²SCAN relaxed it. A reconstruction may have been missed, and no other thickness was tried.", "The remaining notes are on the crystal's structure and ground state.", "A non-collinear magnetic order, of which none was calculated, may be lower.", "Without a U, r²SCAN can turn an insulating oxide or halide with moments into a metal.", "r²SCAN can give a metal moments that are too large, or that the real one lacks, and can choose the wrong order."], "values": {"surface_energy_J_per_m2": 0.8, "work_function_eV": 3.79, "tensile_surface_stress_averaged_over_directions_N_per_m": 0.0, "outer_atoms_move_out_from_slab_middle_A": {"Mn": -0.17}, "moment_within_spheres_of_topmost_atoms_μB": {"Mn": 3.89}, "their_moment_within_spheres_in_the_crystal_μB": {"Mn": 3.92}}, "structure": {"cell": {"a": 9.891, "b": 5.746, "c": 5.853, "beta": 122.23}, "sites": [["Co", "2a", 0, 0, 0], ["Mn", "2b", 0, 0.5, 0], ["Mn", "2c", 0, 0, 0.5], ["Mn", "4e", 0.25, 0.25, 0], ["O", "4i", 0.229, 0, 0.1922], ["O", "4i", 0.2622, 0, 0.7946], ["O", "8j", 0.0237, 0.2324, 0.7898]], "relaxed_in": "r²SCAN", "starting_structure": "a calculated one from the Alexandria database", "slab": {"atoms": 78, "thickness_A": 14.9, "surface_cell": {"a": 5.72, "b": 9.94, "gamma": 89.7}}}, "ground_state": {"method": "r²SCAN", "program": "dft", "energy_above_hull_meV_per_atom": 76, "magnetic_order": "ferrimagnetic"}, "notes_on_the_results": {"notes": ["Another cut of this face gives 0.89 J/m², as the mean of its two sides."]}, "run_times": {"this_property": ["The learned potential PET-OMat, first guess at the structure, which DFT may not use (13 atoms): 9 s on 4 vCPUs (AMD EPYC).", "The learned potential PET-OMat, screening and relaxations of candidate slabs, 3 runs (at most 96 atoms): from 1.7 min (1 face) to 5.5 min (12 faces) on 16 vCPUs (AMD EPYC), summing to 11 min.", "r²SCAN relaxation in a fixed cell, 4 runs (spin-polarised, cell with vacuum): from 3.7 min (78 atoms, 28 k-points, 6 steps) to 10 min (39 atoms, 49 k-points, 7 steps) on 16 vCPUs, summing to 23 min.", "r²SCAN single point, 8 runs (spin-polarised): from 51 s (13 atoms, 1,400 k-points) to 7.1 min (78 atoms, 60 k-points, cell with vacuum) on 16 vCPUs, summing to 26 min.", "Together these used 16 vCPU-hours.", "These runs were for 4 cuts of its faces together."]}}